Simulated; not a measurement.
{"series": "a molecule that takes the H off one passivated site (at H102, a dangling bond on Si, backed by one Ge, one O and one Si) in a stack of HfO₂/SiO₂ on Si₀.₇₅Ge₀.₂₅(001), by the molecule", "what_changes": "the molecule", "about": "These values are gathered from the members' own records, and the series may have further members that aren't given here. A pair of members is compared in the methods that have both. The methods disagree on it if two put it in opposite orders, each by more than any stated margin, and it's otherwise too close to tell if one is within that margin. Signs are counted likewise. A percentage is null where the mean size is within the margin. Agreement between methods doesn't show that they're right.", "quantities": [{"quantity": "the barrier from the start, in eV", "methods_and_checks": [{"for": ["HCl", "HF"], "about": "Plane-wave PAW DFT, with waves that fade out about a cutoff of 510 eV and end at 561, the one k-point (¼, ¼, ¼) and 0.01 eV of Gaussian smearing. A learned potential proposed each route, and r²SCAN and HSE06 each relaxed its ends and its elastic band, unless a member's note says otherwise. The other hybrids are single points on HSE06's path, and the other functionals on r²SCAN's. Each member has its own lowest route, so the partner atoms can differ, as well as what the series changes. A route has a start and an end. Each is this route's own local minimum, with the reactants or the products side by side, and their lowest form can lie well under it. A site alone was relaxed once from the clean stack's structure, with no search for lower forms. Against 10 measured activation energies of H₂'s reaction with dangling bonds and of the H's loss, with zero-point terms, HSE06 was 0.35 eV off on average (16% of their size). That missed our marks, but beat predicting no change between like cases. The others' mean misses were: HISS 0.36 eV (17%), r²SCAN 0.39 eV (18%). At the Si and Ge of a channel, its barriers counted from H₂ in the gas were on average 0.33 eV too low (21%), and its energies to free an H atom 0.48 eV too high (18%). Some of the measured barriers count from H₂ dissolved in the oxide, which could move that first error by 0.1 eV (6%) either way. Those are all in Si, SiGe, SiC or SiO₂, and no other material's, passivant's or step's energy was checked."}, {"for": ["H₂", "H₂O", "H₂S", "NH₃"], "about": "Plane-wave PAW DFT, with waves that fade out about a cutoff of 510 eV and end at 561, the one k-point (¼, ¼, ¼) and 0.01 eV of Gaussian smearing. A learned potential proposed each route, and r²SCAN and HSE06 each relaxed its ends and its elastic band, unless a member's note says otherwise. The other hybrids are single points on HSE06's path, and the other functionals on r²SCAN's. Each member has its own lowest route, so the partner atoms can differ, as well as what the series changes. A route has a start and an end. Each is this route's own local minimum, with the reactants or the products side by side, and their lowest form can lie well under it. Against 10 measured activation energies of H₂'s reaction with dangling bonds and of the H's loss, with zero-point terms, HSE06 was 0.35 eV off on average (16% of their size). That missed our marks, but beat predicting no change between like cases. The others' mean misses were: HISS 0.36 eV (17%), r²SCAN 0.39 eV (18%). At the Si and Ge of a channel, its barriers counted from H₂ in the gas were on average 0.33 eV too low (21%), and its energies to free an H atom 0.48 eV too high (18%). Some of the measured barriers count from H₂ dissolved in the oxide, which could move that first error by 0.1 eV (6%) either way. Those are all in Si, SiGe, SiC or SiO₂, and no other material's, passivant's or step's energy was checked."}], "members": [{"member": "HCl", "note": "In r²SCAN the program warned that an end may lie above its minimum, which would make the barrier from it too low.", "HSE06": 2.61, "HISS": 2.71, "r²SCAN": 2.62, "r²SCAN+rVV10": 2.61, "RPBE": 2.82}, {"member": "HF", "note": "In HSE06 the path passes a well of at least 0.46 eV, so it is more than one step, and only one of its tops was climbed.", "HSE06": 0.78, "HISS": 0.85, "r²SCAN": 0.75, "r²SCAN+rVV10": 0.76, "RPBE": 0.56}, {"member": "H₂", "note": "In HSE06 the program warned that an end may lie above its minimum, which would make the barrier from it too low. In HSE06 the path passes a well of at least 1.05 eV, so it is more than one step, and only one of its tops was climbed. In r²SCAN the path passes a well of at least 0.77 eV, so it is more than one step, and only one of its tops was climbed.", "HSE06": 1.85, "HISS": 2.01, "r²SCAN": 1.81, "r²SCAN+rVV10": 1.8, "RPBE": 1.73}, {"member": "H₂O", "note": "In HSE06 the molecule starts bonded to Hf140, 1.46 eV under the separated parts, so the barrier from the start includes freeing it from there. In r²SCAN another route's end, with the products placed otherwise, lies 0.75 eV under this one's, so the barrier from there is that much higher.", "HSE06": 3.39, "HISS": 3.59, "r²SCAN": 3.35, "r²SCAN+rVV10": 3.32, "RPBE": 3.23}, {"member": "H₂S", "note": "In HSE06 the molecule starts bonded to Hf140, 0.74 eV under the separated parts, so the barrier from the start includes freeing it from there. In HSE06 and r²SCAN the program warned that an end may lie above its minimum, which would make the barrier from it too low. In r²SCAN another route's start, with the reactants placed otherwise, lies 0.08 eV under this one's, so the barrier from there is that much higher. In r²SCAN another route's end, with the products placed otherwise, lies 0.13 eV under this one's, so the barrier from there is that much higher.", "HSE06": 3.52, "HISS": 3.72, "r²SCAN": 3.5, "r²SCAN+rVV10": 3.48, "RPBE": 3.63}, {"member": "NH₃", "note": "In HSE06 the molecule starts bonded to Hf140, 1.70 eV under the separated parts, so the barrier from the start includes freeing it from there. In HSE06 and r²SCAN the program warned that an end may lie above its minimum, which would make the barrier from it too low. In HSE06 the path passes a well of at least 0.36 eV, so it is more than one step, and only one of its tops was climbed. In HSE06 the path dips at least 0.07 eV under its end on that side of the top, so the barrier from that dip is higher. In r²SCAN another route's end, with the products placed otherwise, lies 0.47 eV under this one's, so the barrier from there is that much higher.", "HSE06": 3.78, "HISS": 3.99, "r²SCAN": 3.7, "r²SCAN+rVV10": 3.66, "RPBE": 3.75}], "agreement": {"margin": 0.05, "all methods": {"on_each_member's_sign": {"agree": 6, "disagree": 0}, "on_each_pair's_order": {"agree": 15, "disagree": 0}}, "HISS against HSE06": {"on_each_member's_sign": {"agree": 6, "disagree": 0}, "on_each_pair's_order": {"agree": 15, "disagree": 0}, "mean_difference": 0.157, "mean_absolute_difference_as_percent_of_the_mean_size": 5.9, "mean_absolute_difference_in_changes_between_members_as_percent_of_their_mean_size": 5.0}, "r²SCAN against HSE06": {"on_each_member's_sign": {"agree": 6, "disagree": 0}, "on_each_pair's_order": {"agree": 15, "disagree": 0}, "mean_difference": -0.0333, "mean_absolute_difference_as_percent_of_the_mean_size": 1.4, "mean_absolute_difference_in_changes_between_members_as_percent_of_their_mean_size": 2.5}, "r²SCAN+rVV10 against HSE06": {"on_each_member's_sign": {"agree": 6, "disagree": 0}, "on_each_pair's_order": {"agree": 15, "disagree": 0}, "mean_difference": -0.05, "mean_absolute_difference_as_percent_of_the_mean_size": 1.9, "mean_absolute_difference_in_changes_between_members_as_percent_of_their_mean_size": 3.7}, "RPBE against HSE06": {"on_each_member's_sign": {"agree": 6, "disagree": 0}, "on_each_pair's_order": {"agree": 15, "disagree": 0}, "mean_difference": -0.035, "mean_absolute_difference_as_percent_of_the_mean_size": 5.3, "mean_absolute_difference_in_changes_between_members_as_percent_of_their_mean_size": 14.7}}}, {"quantity": "the reverse barrier, in eV", "methods_and_checks": [{"for": ["HCl", "HF"], "about": "Plane-wave PAW DFT, with waves that fade out about a cutoff of 510 eV and end at 561, the one k-point (¼, ¼, ¼) and 0.01 eV of Gaussian smearing. A learned potential proposed each route, and r²SCAN and HSE06 each relaxed its ends and its elastic band, unless a member's note says otherwise. The other hybrids are single points on HSE06's path, and the other functionals on r²SCAN's. Each member has its own lowest route, so the partner atoms can differ, as well as what the series changes. A route has a start and an end. Each is this route's own local minimum, with the reactants or the products side by side, and their lowest form can lie well under it. A site alone was relaxed once from the clean stack's structure, with no search for lower forms. Against 10 measured activation energies of H₂'s reaction with dangling bonds and of the H's loss, with zero-point terms, HSE06 was 0.35 eV off on average (16% of their size). That missed our marks, but beat predicting no change between like cases. The others' mean misses were: HISS 0.36 eV (17%), r²SCAN 0.39 eV (18%). At the Si and Ge of a channel, its barriers counted from H₂ in the gas were on average 0.33 eV too low (21%), and its energies to free an H atom 0.48 eV too high (18%). Some of the measured barriers count from H₂ dissolved in the oxide, which could move that first error by 0.1 eV (6%) either way. Those are all in Si, SiGe, SiC or SiO₂, and no other material's, passivant's or step's energy was checked."}, {"for": ["H₂", "H₂O", "H₂S", "NH₃"], "about": "Plane-wave PAW DFT, with waves that fade out about a cutoff of 510 eV and end at 561, the one k-point (¼, ¼, ¼) and 0.01 eV of Gaussian smearing. A learned potential proposed each route, and r²SCAN and HSE06 each relaxed its ends and its elastic band, unless a member's note says otherwise. The other hybrids are single points on HSE06's path, and the other functionals on r²SCAN's. Each member has its own lowest route, so the partner atoms can differ, as well as what the series changes. A route has a start and an end. Each is this route's own local minimum, with the reactants or the products side by side, and their lowest form can lie well under it. Against 10 measured activation energies of H₂'s reaction with dangling bonds and of the H's loss, with zero-point terms, HSE06 was 0.35 eV off on average (16% of their size). That missed our marks, but beat predicting no change between like cases. The others' mean misses were: HISS 0.36 eV (17%), r²SCAN 0.39 eV (18%). At the Si and Ge of a channel, its barriers counted from H₂ in the gas were on average 0.33 eV too low (21%), and its energies to free an H atom 0.48 eV too high (18%). Some of the measured barriers count from H₂ dissolved in the oxide, which could move that first error by 0.1 eV (6%) either way. Those are all in Si, SiGe, SiC or SiO₂, and no other material's, passivant's or step's energy was checked."}], "members": [{"member": "HCl", "note": "In r²SCAN the program warned that an end may lie above its minimum, which would make the barrier from it too low.", "HSE06": 2.05, "HISS": 2.17, "r²SCAN": 2.16, "r²SCAN+rVV10": 2.17, "RPBE": 2.11}, {"member": "HF", "note": "In HSE06 the path passes a well of at least 0.46 eV, so it is more than one step, and only one of its tops was climbed.", "HSE06": 2.32, "HISS": 2.44, "r²SCAN": 2.36, "r²SCAN+rVV10": 2.36, "RPBE": 2.29}, {"member": "H₂", "note": "In HSE06 the program warned that an end may lie above its minimum, which would make the barrier from it too low. In HSE06 the path passes a well of at least 1.05 eV, so it is more than one step, and only one of its tops was climbed. In r²SCAN the path passes a well of at least 0.77 eV, so it is more than one step, and only one of its tops was climbed.", "HSE06": 2.09, "HISS": 2.27, "r²SCAN": 2.14, "r²SCAN+rVV10": 2.15, "RPBE": 2.02}, {"member": "H₂O", "note": "In HSE06 the molecule starts bonded to Hf140, 1.46 eV under the separated parts, so the barrier from the start includes freeing it from there. In r²SCAN another route's end, with the products placed otherwise, lies 0.75 eV under this one's, so the barrier from there is that much higher.", "HSE06": 1.54, "HISS": 1.67, "r²SCAN": 1.53, "r²SCAN+rVV10": 1.5, "RPBE": 1.37}, {"member": "H₂S", "note": "In HSE06 the molecule starts bonded to Hf140, 0.74 eV under the separated parts, so the barrier from the start includes freeing it from there. In HSE06 and r²SCAN the program warned that an end may lie above its minimum, which would make the barrier from it too low. In r²SCAN another route's start, with the reactants placed otherwise, lies 0.08 eV under this one's, so the barrier from there is that much higher. In r²SCAN another route's end, with the products placed otherwise, lies 0.13 eV under this one's, so the barrier from there is that much higher.", "HSE06": 2.34, "HISS": 2.5, "r²SCAN": 2.22, "r²SCAN+rVV10": 2.23, "RPBE": 2.16}, {"member": "NH₃", "note": "In HSE06 the molecule starts bonded to Hf140, 1.70 eV under the separated parts, so the barrier from the start includes freeing it from there. In HSE06 and r²SCAN the program warned that an end may lie above its minimum, which would make the barrier from it too low. In HSE06 the path passes a well of at least 0.36 eV, so it is more than one step, and only one of its tops was climbed. In HSE06 the path dips at least 0.07 eV under its end on that side of the top, so the barrier from that dip is higher. In r²SCAN another route's end, with the products placed otherwise, lies 0.47 eV under this one's, so the barrier from there is that much higher.", "HSE06": 1.04, "HISS": 1.17, "r²SCAN": 0.97, "r²SCAN+rVV10": 0.94, "RPBE": 0.94}], "agreement": {"margin": 0.05, "all methods": {"on_each_member's_sign": {"agree": 6, "disagree": 0}, "on_each_pair's_order": {"agree": 12, "disagree": 2, "too_close_to_tell": 1}}, "HISS against HSE06": {"on_each_member's_sign": {"agree": 6, "disagree": 0}, "on_each_pair's_order": {"agree": 13, "disagree": 0, "too_close_to_tell": 2}, "mean_difference": 0.14, "mean_absolute_difference_as_percent_of_the_mean_size": 7.4, "mean_absolute_difference_in_changes_between_members_as_percent_of_their_mean_size": 4.7}, "r²SCAN against HSE06": {"on_each_member's_sign": {"agree": 6, "disagree": 0}, "on_each_pair's_order": {"agree": 13, "disagree": 0, "too_close_to_tell": 2}, "mean_difference": 0.0, "mean_absolute_difference_as_percent_of_the_mean_size": 3.5, "mean_absolute_difference_in_changes_between_members_as_percent_of_their_mean_size": 17.6}, "r²SCAN+rVV10 against HSE06": {"on_each_member's_sign": {"agree": 6, "disagree": 0}, "on_each_pair's_order": {"agree": 13, "disagree": 0, "too_close_to_tell": 2}, "mean_difference": -0.005, "mean_absolute_difference_as_percent_of_the_mean_size": 4.1, "mean_absolute_difference_in_changes_between_members_as_percent_of_their_mean_size": 19.3}, "RPBE against HSE06": {"on_each_member's_sign": {"agree": 6, "disagree": 0}, "on_each_pair's_order": {"agree": 12, "disagree": 0, "too_close_to_tell": 3}, "mean_difference": -0.0817, "mean_absolute_difference_as_percent_of_the_mean_size": 5.4, "mean_absolute_difference_in_changes_between_members_as_percent_of_their_mean_size": 18.6}}}, {"quantity": "the reaction energy, in eV", "methods_and_checks": [{"for": ["HCl", "HF"], "about": "Plane-wave PAW DFT, with waves that fade out about a cutoff of 510 eV and end at 561, the one k-point (¼, ¼, ¼) and 0.01 eV of Gaussian smearing. A learned potential proposed each route, and r²SCAN and HSE06 each relaxed its ends and its elastic band, unless a member's note says otherwise. The other hybrids are single points on HSE06's path, and the other functionals on r²SCAN's. Each member has its own lowest route, so the partner atoms can differ, as well as what the series changes. A route has a start and an end. Each is this route's own local minimum, with the reactants or the products side by side, and their lowest form can lie well under it. A site alone was relaxed once from the clean stack's structure, with no search for lower forms. Against 10 measured activation energies of H₂'s reaction with dangling bonds and of the H's loss, with zero-point terms, HSE06 was 0.35 eV off on average (16% of their size). That missed our marks, but beat predicting no change between like cases. The others' mean misses were: HISS 0.36 eV (17%), r²SCAN 0.39 eV (18%). At the Si and Ge of a channel, its barriers counted from H₂ in the gas were on average 0.33 eV too low (21%), and its energies to free an H atom 0.48 eV too high (18%). Some of the measured barriers count from H₂ dissolved in the oxide, which could move that first error by 0.1 eV (6%) either way. Those are all in Si, SiGe, SiC or SiO₂, and no other material's, passivant's or step's energy was checked."}, {"for": ["H₂", "H₂O", "H₂S", "NH₃"], "about": "Plane-wave PAW DFT, with waves that fade out about a cutoff of 510 eV and end at 561, the one k-point (¼, ¼, ¼) and 0.01 eV of Gaussian smearing. A learned potential proposed each route, and r²SCAN and HSE06 each relaxed its ends and its elastic band, unless a member's note says otherwise. The other hybrids are single points on HSE06's path, and the other functionals on r²SCAN's. Each member has its own lowest route, so the partner atoms can differ, as well as what the series changes. A route has a start and an end. Each is this route's own local minimum, with the reactants or the products side by side, and their lowest form can lie well under it. Against 10 measured activation energies of H₂'s reaction with dangling bonds and of the H's loss, with zero-point terms, HSE06 was 0.35 eV off on average (16% of their size). That missed our marks, but beat predicting no change between like cases. The others' mean misses were: HISS 0.36 eV (17%), r²SCAN 0.39 eV (18%). At the Si and Ge of a channel, its barriers counted from H₂ in the gas were on average 0.33 eV too low (21%), and its energies to free an H atom 0.48 eV too high (18%). Some of the measured barriers count from H₂ dissolved in the oxide, which could move that first error by 0.1 eV (6%) either way. Those are all in Si, SiGe, SiC or SiO₂, and no other material's, passivant's or step's energy was checked."}], "members": [{"member": "HCl", "note": "In r²SCAN the program warned that an end may lie above its minimum, which would make the barrier from it too low.", "HSE06": 0.56, "HISS": 0.54, "r²SCAN": 0.46, "r²SCAN+rVV10": 0.44, "RPBE": 0.71}, {"member": "HF", "note": "In HSE06 the path passes a well of at least 0.46 eV, so it is more than one step, and only one of its tops was climbed.", "HSE06": -1.55, "HISS": -1.59, "r²SCAN": -1.62, "r²SCAN+rVV10": -1.61, "RPBE": -1.73}, {"member": "H₂", "note": "In HSE06 the program warned that an end may lie above its minimum, which would make the barrier from it too low. In HSE06 the path passes a well of at least 1.05 eV, so it is more than one step, and only one of its tops was climbed. In r²SCAN the path passes a well of at least 0.77 eV, so it is more than one step, and only one of its tops was climbed.", "HSE06": -0.25, "HISS": -0.26, "r²SCAN": -0.34, "r²SCAN+rVV10": -0.35, "RPBE": -0.29}, {"member": "H₂O", "note": "In HSE06 the molecule starts bonded to Hf140, 1.46 eV under the separated parts, so the barrier from the start includes freeing it from there. In r²SCAN another route's end, with the products placed otherwise, lies 0.75 eV under this one's, so the barrier from there is that much higher.", "HSE06": 1.85, "HISS": 1.92, "r²SCAN": 1.83, "r²SCAN+rVV10": 1.83, "RPBE": 1.87}, {"member": "H₂S", "note": "In HSE06 the molecule starts bonded to Hf140, 0.74 eV under the separated parts, so the barrier from the start includes freeing it from there. In HSE06 and r²SCAN the program warned that an end may lie above its minimum, which would make the barrier from it too low. In r²SCAN another route's start, with the reactants placed otherwise, lies 0.08 eV under this one's, so the barrier from there is that much higher. In r²SCAN another route's end, with the products placed otherwise, lies 0.13 eV under this one's, so the barrier from there is that much higher.", "HSE06": 1.18, "HISS": 1.23, "r²SCAN": 1.27, "r²SCAN+rVV10": 1.25, "RPBE": 1.47}, {"member": "NH₃", "note": "In HSE06 the molecule starts bonded to Hf140, 1.70 eV under the separated parts, so the barrier from the start includes freeing it from there. In HSE06 and r²SCAN the program warned that an end may lie above its minimum, which would make the barrier from it too low. In HSE06 the path passes a well of at least 0.36 eV, so it is more than one step, and only one of its tops was climbed. In HSE06 the path dips at least 0.07 eV under its end on that side of the top, so the barrier from that dip is higher. In r²SCAN another route's end, with the products placed otherwise, lies 0.47 eV under this one's, so the barrier from there is that much higher.", "HSE06": 2.73, "HISS": 2.83, "r²SCAN": 2.73, "r²SCAN+rVV10": 2.72, "RPBE": 2.8}], "agreement": {"margin": 0.05, "all methods": {"on_each_member's_sign": {"agree": 6, "disagree": 0}, "on_each_pair's_order": {"agree": 15, "disagree": 0}}, "HISS against HSE06": {"on_each_member's_sign": {"agree": 6, "disagree": 0}, "on_each_pair's_order": {"agree": 15, "disagree": 0}, "mean_difference": 0.025, "mean_absolute_difference_as_percent_of_the_mean_size": 3.6, "mean_absolute_difference_in_changes_between_members_as_percent_of_their_mean_size": 3.6}, "r²SCAN against HSE06": {"on_each_member's_sign": {"agree": 6, "disagree": 0}, "on_each_pair's_order": {"agree": 15, "disagree": 0}, "mean_difference": -0.0317, "mean_absolute_difference_as_percent_of_the_mean_size": 4.6, "mean_absolute_difference_in_changes_between_members_as_percent_of_their_mean_size": 4.5}, "r²SCAN+rVV10 against HSE06": {"on_each_member's_sign": {"agree": 6, "disagree": 0}, "on_each_pair's_order": {"agree": 15, "disagree": 0}, "mean_difference": -0.04, "mean_absolute_difference_as_percent_of_the_mean_size": 4.7, "mean_absolute_difference_in_changes_between_members_as_percent_of_their_mean_size": 4.4}, "RPBE against HSE06": {"on_each_member's_sign": {"agree": 6, "disagree": 0}, "on_each_pair's_order": {"agree": 15, "disagree": 0}, "mean_difference": 0.0517, "mean_absolute_difference_as_percent_of_the_mean_size": 9.2, "mean_absolute_difference_in_changes_between_members_as_percent_of_their_mean_size": 10.5}}}, {"quantity": "the top's height over the separated reactants, with the site neutral, any molecule in the gas and any carrier at the band edge of Si₀.₇₅Ge₀.₂₅, in eV", "methods_and_checks": [{"for": ["HCl", "HF"], "about": "Plane-wave PAW DFT, with waves that fade out about a cutoff of 510 eV and end at 561, the one k-point (¼, ¼, ¼) and 0.01 eV of Gaussian smearing. A learned potential proposed each route, and r²SCAN and HSE06 each relaxed its ends and its elastic band, unless a member's note says otherwise. The other hybrids are single points on HSE06's path, and the other functionals on r²SCAN's. Each member has its own lowest route, so the partner atoms can differ, as well as what the series changes. A route has a start and an end. Each is this route's own local minimum, with the reactants or the products side by side, and their lowest form can lie well under it. A site alone was relaxed once from the clean stack's structure, with no search for lower forms. Against 10 measured activation energies of H₂'s reaction with dangling bonds and of the H's loss, with zero-point terms, HSE06 was 0.35 eV off on average (16% of their size). That missed our marks, but beat predicting no change between like cases. The others' mean misses were: HISS 0.36 eV (17%), r²SCAN 0.39 eV (18%). At the Si and Ge of a channel, its barriers counted from H₂ in the gas were on average 0.33 eV too low (21%), and its energies to free an H atom 0.48 eV too high (18%). Some of the measured barriers count from H₂ dissolved in the oxide, which could move that first error by 0.1 eV (6%) either way. Those are all in Si, SiGe, SiC or SiO₂, and no other material's, passivant's or step's energy was checked."}, {"for": ["H₂", "H₂O", "H₂S", "NH₃"], "about": "Plane-wave PAW DFT, with waves that fade out about a cutoff of 510 eV and end at 561, the one k-point (¼, ¼, ¼) and 0.01 eV of Gaussian smearing. A learned potential proposed each route, and r²SCAN and HSE06 each relaxed its ends and its elastic band, unless a member's note says otherwise. The other hybrids are single points on HSE06's path, and the other functionals on r²SCAN's. Each member has its own lowest route, so the partner atoms can differ, as well as what the series changes. A route has a start and an end. Each is this route's own local minimum, with the reactants or the products side by side, and their lowest form can lie well under it. Against 10 measured activation energies of H₂'s reaction with dangling bonds and of the H's loss, with zero-point terms, HSE06 was 0.35 eV off on average (16% of their size). That missed our marks, but beat predicting no change between like cases. The others' mean misses were: HISS 0.36 eV (17%), r²SCAN 0.39 eV (18%). At the Si and Ge of a channel, its barriers counted from H₂ in the gas were on average 0.33 eV too low (21%), and its energies to free an H atom 0.48 eV too high (18%). Some of the measured barriers count from H₂ dissolved in the oxide, which could move that first error by 0.1 eV (6%) either way. Those are all in Si, SiGe, SiC or SiO₂, and no other material's, passivant's or step's energy was checked."}], "members": [{"member": "HCl", "note": "In r²SCAN the program warned that an end may lie above its minimum, which would make the barrier from it too low.", "HSE06": 2.12, "HISS": 2.15, "r²SCAN": 1.91, "r²SCAN+rVV10": 1.61, "RPBE": 2.73}, {"member": "HF", "note": "In HSE06 the path passes a well of at least 0.46 eV, so it is more than one step, and only one of its tops was climbed.", "HSE06": 1.44, "HISS": 1.49, "r²SCAN": 1.2, "r²SCAN+rVV10": 1.05, "RPBE": 1.66}, {"member": "H₂", "note": "In HSE06 the program warned that an end may lie above its minimum, which would make the barrier from it too low. In HSE06 the path passes a well of at least 1.05 eV, so it is more than one step, and only one of its tops was climbed. In r²SCAN the path passes a well of at least 0.77 eV, so it is more than one step, and only one of its tops was climbed.", "HSE06": 2.4, "HISS": 2.54, "r²SCAN": 2.37, "r²SCAN+rVV10": 2.27, "RPBE": 2.58}, {"member": "H₂O", "note": "In HSE06 the molecule starts bonded to Hf140, 1.46 eV under the separated parts, so the barrier from the start includes freeing it from there. In r²SCAN another route's end, with the products placed otherwise, lies 0.75 eV under this one's, so the barrier from there is that much higher.", "HSE06": 1.93, "HISS": 2.0, "r²SCAN": 1.71, "r²SCAN+rVV10": 1.48, "RPBE": 2.25}, {"member": "H₂S", "note": "In HSE06 the molecule starts bonded to Hf140, 0.74 eV under the separated parts, so the barrier from the start includes freeing it from there. In HSE06 and r²SCAN the program warned that an end may lie above its minimum, which would make the barrier from it too low. In r²SCAN another route's start, with the reactants placed otherwise, lies 0.08 eV under this one's, so the barrier from there is that much higher. In r²SCAN another route's end, with the products placed otherwise, lies 0.13 eV under this one's, so the barrier from there is that much higher.", "HSE06": 2.78, "HISS": 2.88, "r²SCAN": 2.5, "r²SCAN+rVV10": 2.14, "RPBE": 3.41}, {"member": "NH₃", "note": "In HSE06 the molecule starts bonded to Hf140, 1.70 eV under the separated parts, so the barrier from the start includes freeing it from there. In HSE06 and r²SCAN the program warned that an end may lie above its minimum, which would make the barrier from it too low. In HSE06 the path passes a well of at least 0.36 eV, so it is more than one step, and only one of its tops was climbed. In HSE06 the path dips at least 0.07 eV under its end on that side of the top, so the barrier from that dip is higher. In r²SCAN another route's end, with the products placed otherwise, lies 0.47 eV under this one's, so the barrier from there is that much higher.", "HSE06": 2.07, "HISS": 2.17, "r²SCAN": 1.81, "r²SCAN+rVV10": 1.52, "RPBE": 2.49}], "agreement": {"margin": 0.05, "all methods": {"on_each_member's_sign": {"agree": 6, "disagree": 0}, "on_each_pair's_order": {"agree": 11, "disagree": 2, "too_close_to_tell": 2}}, "HISS against HSE06": {"on_each_member's_sign": {"agree": 6, "disagree": 0}, "on_each_pair's_order": {"agree": 14, "disagree": 0, "too_close_to_tell": 1}, "mean_difference": 0.0817, "mean_absolute_difference_as_percent_of_the_mean_size": 3.8, "mean_absolute_difference_in_changes_between_members_as_percent_of_their_mean_size": 8.9}, "r²SCAN against HSE06": {"on_each_member's_sign": {"agree": 6, "disagree": 0}, "on_each_pair's_order": {"agree": 14, "disagree": 0, "too_close_to_tell": 1}, "mean_difference": -0.207, "mean_absolute_difference_as_percent_of_the_mean_size": 9.7, "mean_absolute_difference_in_changes_between_members_as_percent_of_their_mean_size": 17.4}, "r²SCAN+rVV10 against HSE06": {"on_each_member's_sign": {"agree": 6, "disagree": 0}, "on_each_pair's_order": {"agree": 12, "disagree": 1, "too_close_to_tell": 2}, "mean_difference": -0.445, "mean_absolute_difference_as_percent_of_the_mean_size": 21.0, "mean_absolute_difference_in_changes_between_members_as_percent_of_their_mean_size": 37.9}, "RPBE against HSE06": {"on_each_member's_sign": {"agree": 6, "disagree": 0}, "on_each_pair's_order": {"agree": 13, "disagree": 1, "too_close_to_tell": 1}, "mean_difference": 0.397, "mean_absolute_difference_as_percent_of_the_mean_size": 18.7, "mean_absolute_difference_in_changes_between_members_as_percent_of_their_mean_size": 43.1}}}, {"quantity": "the reaction energy between the separated reactants and products, in eV", "methods_and_checks": ["Plane-wave PAW DFT, with waves that fade out about a cutoff of 510 eV and end at 561, the one k-point (¼, ¼, ¼) and 0.01 eV of Gaussian smearing. A learned potential proposed each route, and r²SCAN and HSE06 each relaxed its ends and its elastic band, unless a member's note says otherwise. The other hybrids are single points on HSE06's path, and the other functionals on r²SCAN's. Each member has its own lowest route, so the partner atoms can differ, as well as what the series changes. A route has a start and an end. Each is this route's own local minimum, with the reactants or the products side by side, and their lowest form can lie well under it. A site alone was relaxed once from the clean stack's structure, with no search for lower forms. Against 10 measured activation energies of H₂'s reaction with dangling bonds and of the H's loss, with zero-point terms, HSE06 was 0.35 eV off on average (16% of their size). That missed our marks, but beat predicting no change between like cases. The others' mean misses were: HISS 0.36 eV (17%), r²SCAN 0.39 eV (18%). At the Si and Ge of a channel, its barriers counted from H₂ in the gas were on average 0.33 eV too low (21%), and its energies to free an H atom 0.48 eV too high (18%). Some of the measured barriers count from H₂ dissolved in the oxide, which could move that first error by 0.1 eV (6%) either way. Those are all in Si, SiGe, SiC or SiO₂, and no other material's, passivant's or step's energy was checked."], "members": [{"member": "HCl", "note": "In r²SCAN the program warned that an end may lie above its minimum, which would make the barrier from it too low.", "HSE06": -0.24, "HISS": -0.28, "r²SCAN": -0.47, "r²SCAN+rVV10": -0.68, "RPBE": 0.07}, {"member": "HF", "note": "In HSE06 the path passes a well of at least 0.46 eV, so it is more than one step, and only one of its tops was climbed.", "HSE06": -1.03, "HISS": -1.07, "r²SCAN": -1.25, "r²SCAN+rVV10": -1.31, "RPBE": -0.97}], "agreement": {"margin": 0.05, "all methods": {"on_each_member's_sign": {"agree": 1, "disagree": 1}, "on_each_pair's_order": {"agree": 1, "disagree": 0}}, "HISS against HSE06": {"on_each_member's_sign": {"agree": 2, "disagree": 0}, "on_each_pair's_order": {"agree": 1, "disagree": 0}, "mean_difference": -0.04, "mean_absolute_difference_as_percent_of_the_mean_size": 6.3, "mean_absolute_difference_in_changes_between_members_as_percent_of_their_mean_size": 0.0}, "r²SCAN against HSE06": {"on_each_member's_sign": {"agree": 2, "disagree": 0}, "on_each_pair's_order": {"agree": 1, "disagree": 0}, "mean_difference": -0.225, "mean_absolute_difference_as_percent_of_the_mean_size": 35.4, "mean_absolute_difference_in_changes_between_members_as_percent_of_their_mean_size": 1.3}, "r²SCAN+rVV10 against HSE06": {"on_each_member's_sign": {"agree": 2, "disagree": 0}, "on_each_pair's_order": {"agree": 1, "disagree": 0}, "mean_difference": -0.36, "mean_absolute_difference_as_percent_of_the_mean_size": 56.7, "mean_absolute_difference_in_changes_between_members_as_percent_of_their_mean_size": 20.3}, "RPBE against HSE06": {"on_each_member's_sign": {"agree": 1, "disagree": 1}, "on_each_pair's_order": {"agree": 1, "disagree": 0}, "mean_difference": 0.185, "mean_absolute_difference_as_percent_of_the_mean_size": 29.1, "mean_absolute_difference_in_changes_between_members_as_percent_of_their_mean_size": 31.6}}}]}